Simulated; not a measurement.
{"formula": "RbLiTeI6", "space_group": "P312", "property": "refractive index and optical absorption", "method": {"name": "r²SCAN with spin–orbit coupling, by independent particles, with the shift that would give HSE06's gap without the coupling, and without excitons, local fields or phonons", "program": "dft", "known_error": "In our tests it missed 15 measured gaps of compounds of Tl, Pb or Bi by 0.4 eV on average, mostly too low, and eight refractive indices were 4% too high."}, "notes": ["Each transition is smeared by 0.1 eV, which limits how well an onset is placed.", "The onsets share the error of HSE06's gap. In our tests on 150 semiconductors to which it gave 1 to 4 eV, HSE06 missed the measured gap by 0.3 eV on average, and was up to about 1 eV too narrow in ionic ones.", "The remaining notes are on the crystal's structure and ground state.", "The gap of a halide in r²SCAN+rVV10 is typically 25 to 35% too narrow, by our tests.", "With spin–orbit coupling a gap in r²SCAN+rVV10 is usually too narrow, so it needn't be nearer the real one than the gap without."], "structure": {"cell": {"a": 7.612, "c": 7.787}, "sites": [["Rb", "1a", 0, 0, 0], ["Li", "1d", "1/3", "2/3", 0.5], ["Te", "1f", "2/3", "1/3", 0.5], ["I", "6l", 0.371, -0.0013, 0.7202]], "relaxed_in": "r²SCAN+rVV10", "starting_structure": "a calculated one from the Alexandria database"}, "values": {"refractive_index_at_long_wavelengths": 2.43, "electronic_permittivity": 5.92, "refractive_index_at_589_nm": 3.24, "refractive_index_at_589_nm_by_polarisation": {"across c": 3.38, "along c": 2.93}, "birefringence_at_long_wavelengths": 0.098, "birefringence_at_589_nm": 0.451, "abbe_number": null, "onset_of_direct_absorption_at_1_per_μm_eV": 2.11, "onset_above_band_gap_eV": 0.01, "onset_of_direct_absorption_at_10_per_μm_eV": 2.25, "direct_absorption_at_589_nm_per_μm": 0, "efficiency_of_an_ideal_solar_cell_0.5_μm_thick_by_direct_absorption_percent": 20.2}, "ground_state": {"method": "r²SCAN+rVV10", "program": "dft", "energy_above_hull_meV_per_atom": 67, "magnetic_order": "none"}, "notes_on_the_results": {"notes": ["Every transition is moved up by 0.39 eV, which without the coupling would make the least direct gap 2.54 eV, as in HSE06. The coupling narrows r²SCAN's least direct gap by 0.43 eV, to 1.72 eV, which the shift makes 2.11 eV. It narrows r²SCAN's band gap by 0.42 eV, and the same change turns the 2.53 eV in HSE06 into 2.10 eV.", "The polarisations' onsets lie close together: their spread, from where one reaches 1 per μm to where all do, is 0.04 eV.", "Up to 9 eV, the mean ε₂, smoothed by 0.1 eV, has peaks of 8.7 at 2.9 eV, 8.1 at 3.7 eV, 1.2 at 5.1 eV and 5.7 at 7.8 eV.", "The mean index rises by 0.0590 from 656 to 486 nm, for an Abbe number of 38.2, which doesn't count, since the crystal absorbs at or near those wavelengths.", "Sunlight (AM1.5G) offers 12.4 mA/cm² above the band gap of 2.10 eV, of which a film 500 nm thick on a mirror, with no reflection at its front, absorbs 12.1. With only the radiative loss of a perfect absorber with that gap, a film's efficiency would be 20.2%.", "Without the coupling, by the same functional and shift, absorption would reach 1 per μm at 2.54 eV, which is 0.01 eV above its band gap of 2.53 eV; the index at 589 nm would be 2.86; a film's efficiency would be 11.6%."]}, "run_times": {"this_property": ["r²SCAN single point, 2 runs (9 atoms): 19 s (3×3×3 k-mesh) and 37 s (5×5×5 k-mesh) on 4 vCPUs (Intel Xeon).", "r²SCAN single point with band energies, 3 runs (9 atoms, 3×3×3 k-mesh): from 15 s (bands at 12 k-points) to 36 s (bands at 40 k-points) on 4 vCPUs (Intel Xeon), summing to 71 s.", "HSE06 single point with band energies (9 atoms, 3×3×3 k-mesh, bands at 6 k-points): 30 s on 16 vCPUs (AMD EPYC).", "r²SCAN+SOC single point with band energies (9 atoms, 3×3×3 k-mesh, with a search for the band edges over many further k-points): 30 s on 16 vCPUs (Intel Xeon).", "r²SCAN+SOC single point with independent-particle optics (9 atoms, 4×4×4 k-mesh, 16×16×16 k-mesh for the optics, 260 bands): 25 min on 16 vCPUs (Intel Xeon).", "r²SCAN single point with independent-particle optics (9 atoms, 4×4×4 k-mesh, 16×16×16 k-mesh for the optics, 130 bands): 4.5 min on 16 vCPUs (Intel Xeon).", "r²SCAN single point with independent-particle optics (9 atoms, 4×4×4 k-mesh, 130 bands, k·p interpolation between the k-points): 92 s on 4 vCPUs (Intel Xeon).", "Together these used 8.3 vCPU-hours."]}}